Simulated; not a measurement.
{"formula": "Sr2La2MgRuO8", "space_group": "P-1", "property": "surface energy and work function", "of": {"face": "(0 1 2)", "terminations": ["2.5 O (out of 4 O), with Sr2La2MgRuO4 at 1.38 Å beneath it as cut", "1.5 O (out of 4 O), with Sr2La2MgRuO4 at 1.37 Å beneath it as cut"]}, "method": {"name": "r²SCAN on a slab", "program": "dft", "known_error": "In our r²SCAN tests on four faces of Fe and Ni, work functions were 0.25 to 1.0 eV too low, and Fe's mean surface energy matched measurement; other magnets' are untested."}, "notes": ["The slab was started in the crystal's magnetic order, and no other was tried at the face.", "The surface stress is rough: in our test on one face of a metal, it went from 0.8 to 1.9 N/m with the mesh and the thickness.", "The moments are sizes, for each element's outermost atoms, however deep those lie. Each is within a sphere whose radius is about 0.4 of its atom's shortest bond, so a change in that bond at the face changes the value by that alone.", "The cut shares one plane's atoms unevenly between the two sides, and a face that ends in a whole plane can have very different values.", "The cut breaks 12.2 Sr–O (2.62 to 3.00 Å), 10.8 La–O (2.55 to 3.01 Å), 3.6 Mg–O (1.95 to 1.99 Å) and 2.2 Ru–O (1.94 to 1.97 Å) bonds per nm², for the two new faces together.", "The slab's two sides differ, so its energy and stress are their means, and any pair of numbers is in the order of the terminations.", "The slab is bare and stoichiometric. A learned potential (PET-OMat) chose its cut and starting positions, from which r²SCAN relaxed it, with its middle held. A reconstruction may have been missed, and no other thickness was tried.", "The remaining notes are on the crystal's structure and ground state.", "Without a U, r²SCAN can turn an insulating oxide or halide with moments into a metal.", "r²SCAN can give a metal moments that are too large, or that the real one lacks, and can choose the wrong order."], "caution": "Some of these results are doubtful; see the notes after them.", "structure": {"cell": {"a": 6.883, "b": 7.792, "c": 15.185, "alpha": 82.4, "beta": 80.81, "gamma": 73.63}, "sites": [["Sr", "2i", 0.003, 0.4314, 0.2841], ["Sr", "2i", 0.0093, 0.9237, 0.2808], ["Sr", "2i", 0.2444, 0.5742, 0.4655], ["Sr", "2i", 0.2458, 0.0709, 0.4618], ["La", "2i", 0.2375, 0.9329, 0.0362], ["La", "2i", 0.2381, 0.4283, 0.0337], ["La", "2i", 0.4871, 0.432, 0.793], ["La", "2i", 0.4888, 0.9274, 0.7898], ["Mg", "2i", 0.1152, 0.2527, 0.874], ["Mg", "2i", 0.1175, 0.7527, 0.8741], ["Ru", "2i", 0.3712, 0.7531, 0.6249], ["Ru", "2i", 0.3723, 0.2488, 0.6248], ["O", "2i", 0.011, 0.7469, 0.0013], ["O", "2i", 0.0873, 0.342, 0.5871], ["O", "2i", 0.0949, 0.8214, 0.5794], ["O", "2i", 0.1212, 0.5016, 0.8743], ["O", "2i", 0.1434, 0.9951, 0.877], ["O", "2i", 0.1865, 0.6743, 0.167], ["O", "2i", 0.1974, 0.1506, 0.156], ["O", "2i", 0.2414, 0.7544, 0.7468], ["O", "2i", 0.259, 0.2466, 0.7494], ["O", "2i", 0.3445, 0.8426, 0.3324], ["O", "2i", 0.353, 0.3191, 0.3232], ["O", "2i", 0.3636, 0.0035, 0.6238], ["O", "2i", 0.3916, 0.4945, 0.6299], ["O", "2i", 0.4315, 0.1762, 0.9228], ["O", "2i", 0.4459, 0.6502, 0.9097], ["O", "2i", 0.4913, 0.2522, 0.4985]], "relaxed_in": "r²SCAN", "starting_structure": "a calculated one from the Alexandria database", "slab": {"atoms": 112, "thickness_A": 11.1, "surface_cell": {"a": 6.88, "b": 20.27, "gamma": 95.6}}}, "values": {"mean_surface_energy_J_per_m2": 1.18, "work_function_eV": [4.43, 3.42], "mean_tensile_surface_stress_averaged_over_directions_N_per_m": 0.6, "outer_atoms_move_out_from_slab_middle_A": [{"O": {"least": -0.31, "greatest": -0.06}}, {"O": -0.22}], "moment_within_spheres_of_topmost_atoms_μB": [{"Ru": 1.22}, {"Ru": {"least": 0.86, "greatest": 1.44}}], "their_moment_within_spheres_in_the_crystal_μB": [{"Ru": 1.05}, {"Ru": 1.02}]}, "ground_state": {"method": "r²SCAN", "program": "dft", "energy_above_hull_meV_per_atom": 19, "magnetic_order": "antiferromagnetic", "kind_of_order_is_decided_in_this_method": false}, "notes_on_the_results": {"notes": ["Relaxing moves O atoms by up to 2.8 Å, so the values are of a face that has rearranged, and may no longer end as it was cut.", "The remaining notes are on the crystal's structure and ground state.", "The crystal's relaxation began in space group C2/m with 28 atoms in the primitive cell, and didn't keep that symmetry.", "The magnetic order is undecided, since the lowest states are too close to rank with confidence.", "The ground state's Fermi level lies less than 0.1 eV below a gap of about 0.3 eV, with 2 holes between them for every 112 atoms.", "The ground state leaves out spin–orbit coupling, which is strong on Ru, and can change or remove the moments, and with them the order and any gap."]}, "run_times": {"this_property": ["The learned potential PET-OMat, first guess at the structure, which DFT may not use (112 atoms): 13 s on 4 vCPUs (AMD EPYC).", "The learned potential PET-OMat, screening and relaxations of candidate slabs, 6 runs: from 11 s (at most 96 atoms) to 4.5 min (at most 168 atoms, 3 faces) on 16 vCPUs, summing to 13 min.", "r²SCAN relaxation in a fixed cell, 3 runs (112 atoms, spin-polarised, cell with vacuum): from 9.3 min (18 k-points, 7 steps) to 17 min (12 k-points, 9 steps) on 16 vCPUs (AMD EPYC), summing to 38 min.", "r²SCAN single point, 3 runs (112 atoms, spin-polarised, cell with vacuum): from 10 min (32 k-points) to 19 min (24 k-points) on 16 vCPUs, summing to 39 min.", "r²SCAN single point, 3 runs (112 atoms, spin-polarised): from 11 min (144 k-points) to 13 min (160 k-points) on 32 vCPUs (Intel Xeon), summing to 37 min.", "r²SCAN single point with band energies (112 atoms, 32 k-points, bands at 17 k-points, spin-polarised, cell with vacuum): 11 min on 16 vCPUs (AMD EPYC).", "Together these used 47 vCPU-hours.", "These runs were for 3 cuts of its faces together."]}}